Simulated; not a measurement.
{"formula": "AgZnAlF6", "space_group": "P-31c", "property": "point defect", "of": {"defect": "F vacancy"}, "method": {"name": "HSE06 supercell at one k-point, with the atoms held where r²SCAN left them after a search in PBEsol, and corrected for its size", "program": "VASP 6.6.1, with our DFT code for the band gap and the permittivities, and pydefect 0.10.1 for the correction", "known_error": "Seven anion vacancies' levels were 0.5 eV from measured ones on average."}, "notes": ["Charges from +1 to −1 were calculated, in a supercell of 72 atoms whose images lie 10.2 Å apart. There, at one mean-value k-point, away from Γ, VASP relaxed eight defect structures with PBEsol, and then, with r²SCAN, the best at each charge that the defect held. A relaxation stops, often at its first step in the second functional, once it is predicted to gain under 4 meV more in the first or 8 meV in the second, and that gain is counted. One that runs out of steps may have up to 50 meV left. The size correction (after Kumagai and Oba) uses a static permittivity of 5.9 to 6.0 by axis.", "Only the nearest neighbours are listed, so longer bonds may be left out.", "The remaining notes are on the crystal's structure and ground state.", "r²SCAN puts Cu's and Ag's filled d levels too high, so such a compound's gap is typically 1 to 2 eV too narrow, and can close."], "caution": "Some of these results are doubtful; see the notes after them.", "structure": {"cell": {"a": 5.159, "c": 10.248}, "sites": [["Ag", "2b", 0, 0, 0], ["Zn", "2c", "1/3", "2/3", 0.25], ["Al", "2d", "2/3", "1/3", 0.25], ["F", "12i", 0.0313, 0.3894, 0.6501]], "relaxed_in": "r²SCAN", "starting_structure": "a calculated one from the Alexandria database"}, "values": {"host_band_gap_eV": 4.65, "stable_charges": [1, -1], "transition_levels": [{"charges": "+1/-1", "above_valence_band_eV": 3.24, "below_conduction_band_eV": 1.4}]}, "ground_state": {"method": "r²SCAN", "program": "our DFT code", "energy_above_hull_meV_per_atom": 32, "magnetic_order": "none"}, "notes_on_the_results": {"notes": ["VASP then ran HSE06 on three of the defect's structures and on the perfect cell, with the atoms held. Those are the states that were stable in r²SCAN or might become so, and the hybrid hasn't tested any other charge. The valence-band top is the perfect cell's highest level, moved by r²SCAN's step from its k-point to the true top, and the gap of 4.6 eV is HSE06's by our DFT code.", "As the Fermi level rises through the gap, the defect's charge goes from +1 to −1. (+1/−1) lies 3.24 eV above the valence-band top and 1.40 eV below the conduction-band bottom. It takes more than one electron at once (negative U), and there the charge 0 lies 0.15 eV higher.", "Counting from the valence-band top, the study from r²SCAN's energies, in the same gap, has (+1/−1) at 3.05 eV.", "At a charge of +1, its nearest Al (at first 1.81 Å away) moves about 0.3 Å outwards, and its nearest Zn (at first 2.03 Å away) moves about 0.3 Å outwards. At a charge of −1, one Ag atom nearby moves 1.4 Å towards the site, and then has 1 Zn at 2.47 Å, 5 F at 2.64 to 3.00 Å and 1 Al at 2.73 Å.", "HSE06 often makes so wide a gap too narrow, by a few tenths of an eV or, in the widest, by over 2 eV, so levels may lie further from one edge or both than is given, and one just inside the true gap may be missed."]}, "run_times": {"this_property": ["Our DFT code, r²SCAN single point, 2 runs (18 atoms): 7 s (48 k-points) and 13 s (196 k-points) on 4 vCPUs (AMD EPYC).", "Our DFT code, HSE06 single point with band energies (18 atoms, 32 k-points, bands at 2 k-points): 34 s on 16 vCPUs (Intel Xeon).", "Our DFT code, r²SCAN single point with band energies (18 atoms, 108 k-points, bands at 4 k-points): 12 s on 4 vCPUs (AMD EPYC).", "Our DFT code, r²SCAN DFPT Γ-point phonons, permittivity and Born charges with their ground state (18 atoms, 48 k-points, further k-points of its own for the field's response): 45 s on 16 vCPUs (AMD EPYC).", "pydefect, finite-size charge corrections, 9 runs: 2 to 3 s each on 4 vCPUs (AMD EPYC), summing to 23 s.", "Its runs, timed or not, include those on the perfect crystal, and the semilocal search for the defect's structures."]}}